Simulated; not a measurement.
{"formula": "YScAg2Sn2", "space_group": "P3m1", "property": "relaxed structure and formation energy", "method": {"name": "r²SCAN", "program": "dft", "known_error": "On alloys and other crystals with few anions or none in our tests, it missed measured formation enthalpies by 0.05 eV per atom and volumes by 1.5% on average. Its competing phases and elements may have used one too. Put on one zero, their energies agreed within 0.13 meV per atom in nine of ten, but about one magnetic run in fifty ended in another state."}, "notes": ["A learned potential took the relaxation's first steps, and DFT finished it. No distortion of lower symmetry was looked for, except any that an order of spins or orbitals brings, so the crystal may be unstable against one.", "The values with spin–orbit coupling rest on a further run, with no atom moved. All the others leave it out.", "The hull is built from a list of measured and predicted phases of these elements, in the same method. Most of those were relaxed by a learned potential and then loosely by DFT, which in a few left the potential's cell as it was.", "In our tests the cohesive energies of 22 transition metals missed by 0.4 eV per atom on average, and a compound carries its elements' errors in proportion.", "The states at the Fermi level are averaged over about 0.1 eV.", "A label such as Ag1 counts that element's sites, in the structure's order.", "Our list of phases has no other structure of this formula, so none was compared.", "r²SCAN puts grey tin, the reference for Sn, about 0.1 eV per atom too far below white tin, the metal (against the real difference in Mehl et al., arXiv:2010.07168). So a metal's formation energy can be about 0.1 eV too high for each Sn atom, as our fit to measured intermetallics also finds, with a wide scatter. That changes its energy above the hull only where elemental Sn is a competing phase."], "values": {"formation_energy_eV_per_atom": -0.579, "energy_above_hull_meV_per_atom": 4, "cohesive_energy_eV_per_atom": 3.98, "band_gap_eV": 0.0, "states_at_fermi_level_per_eV_per_atom": 0.15, "unenhanced_sommerfeld_coefficient_mJ_per_K2_per_mol_of_atoms": 0.35, "density_g_per_cm3": 7.17, "volume_Å3_per_atom": 22.64, "magnetic_order": "none", "formation_energy_with_spin_orbit_eV_per_atom": -0.58, "band_gap_with_spin_orbit_eV": 0.0, "states_at_fermi_level_with_spin_orbit_per_eV_per_atom": 0.15, "dimensions_of_bonding": 3, "is_polar": true, "nearest_neighbours_Å": {"Ag–Sn": 2.77, "Sc–Ag": 2.97, "Y–Ag": 3.02}, "neighbours": {"Y": "6 Ag (3 at 3.02 and 3 at 3.57 Å), 6 Sn (3 at 3.15 and 3 at 3.40 Å) and 2 Sc at 3.63 and 3.65 Å", "Sc": "6 Ag (3 at 2.97 and 3 at 3.50 Å), 6 Sn (3 at 3.10 and 3 at 3.33 Å) and 2 Y at 3.63 and 3.65 Å", "Ag1": "4 Sn (3 at 2.77 and 1 at 2.82 Å), 3 Sc at 2.97 Å and 3 Y at 3.57 Å", "Ag2": "4 Sn (3 at 2.77 and 1 at 3.04 Å), 3 Y at 3.02 Å and 3 Sc at 3.50 Å", "Sn1": "4 Ag (3 at 2.77 and 1 at 2.82 Å), 3 Sc at 3.10 Å and 3 Y at 3.40 Å", "Sn2": "4 Ag (3 at 2.77 and 1 at 3.04 Å), 3 Y at 3.15 Å and 3 Sc at 3.33 Å"}, "lowest_mixture_of_other_formulas": [{"formula": "YAgSn", "space_group": "P6_3mc", "share_of_atoms": 0.5, "formation_energy_eV_per_atom": -0.666, "structure_is_from": "the Materials Project"}, {"formula": "ScAgSn", "space_group": "P6_3mc", "share_of_atoms": 0.5, "formation_energy_eV_per_atom": -0.499, "structure_is_by_analogy": true}], "energy_above_that_mixture_meV_per_atom": 4}, "structure": {"cell": {"a": 4.644, "c": 7.275}, "sites": [["Y", "1a", 0, 0, 0], ["Sc", "1a", 0, 0, 0.4987], ["Ag", "1b", "1/3", "2/3", 0.3241], ["Ag", "1c", "2/3", "1/3", 0.8088], ["Sn", "1b", "1/3", "2/3", 0.7123], ["Sn", "1c", "2/3", "1/3", 0.2271]], "relaxed_in": "r²SCAN", "before_relaxation": {"source": "a calculated one from the Open Quantum Materials Database", "space_group": "P3m1", "cell": {"a": 4.666, "c": 7.154}, "sites": [["Y", "1a", 0, 0, 0], ["Sc", "1a", 0, 0, 0.4986], ["Ag", "1b", "1/3", "2/3", 0.3162], ["Ag", "1c", "2/3", "1/3", 0.8039], ["Sn", "1b", "1/3", "2/3", 0.7124], ["Sn", "1c", "2/3", "1/3", 0.228]]}}, "notes_on_the_results": {"notes": ["The formation energy is relative to hcp Y (ferromagnetic in r²SCAN, unlike the real metal; the moments lower that metal by about 40 meV per Y atom), hcp Sc (ferromagnetic in r²SCAN, unlike the real metal; the moments lower that metal by about 40 meV per Sc atom), fcc Ag and grey Sn.", "The ScAgSn in the mixture lies 9 meV per atom below a measured form, which is in space group Ima2 (COD 4307155).", "No lower state came from starting with parallel or opposed spins.", "It has no gap, as the valence and conduction bands overlap, by at least 0.66 eV.", "With spin–orbit coupling it has no gap, as the valence and conduction bands overlap by at least 0.66 eV. Without it there is none, as they overlap by at least 0.66 eV. The two overlaps come from different k-points, so a change in them needn't all be the coupling's."]}, "run_times": {"relaxation_and_ground_state": ["The learned potential PET-MAD, first guess at the structure, which DFT may not use (6 atoms): 12 s on 4 vCPUs (Intel Xeon).", "r²SCAN single point, 7 runs: from 10 s (6 atoms, 288 k-points, light settings) to 30 s (12 atoms, 144 k-points, spin-polarised, light settings) on 4 vCPUs (AMD EPYC), summing to 2.0 min.", "r²SCAN single point, 2 runs (12 atoms, 144 k-points, spin-polarised, light settings): 19 to 22 s each on 16 vCPUs (AMD EPYC).", "r²SCAN relaxation (6 atoms, 320 k-points, 5 steps): 23 s on 4 vCPUs (AMD EPYC).", "r²SCAN single point with band energies, 2 runs (6 atoms, 450 k-points): 15 s (bands at 16 k-points) and 39 s (bands at 190 k-points) on 4 vCPUs (AMD EPYC).", "r²SCAN single point with band energies (6 atoms, 450 k-points, bands at 668 k-points): 25 s on 16 vCPUs (AMD EPYC).", "r²SCAN single point with density of states (6 atoms, 196 k-points, 1,568-point k-mesh for the density of states): 27 s on 4 vCPUs (AMD EPYC).", "r²SCAN+SOC single point with density of states (6 atoms, 196 k-points, 1,568-point k-mesh for the density of states): 27 s on 16 vCPUs (AMD EPYC).", "r²SCAN+SOC single point with band energies (6 atoms, 196 k-points, bands at 11 k-points): 29 s on 4 vCPUs (AMD EPYC).", "Together these used 43 vCPU-minutes."]}}